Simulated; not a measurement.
{"formula": "Rb2Fe2I7", "space_group": "Cm", "property": "magnetic ground state among collinear orders", "method": {"name": "r²SCAN+U+rVV10 (U = 2.5 eV on Fe)", "program": "dft", "known_error": "On oxides and halides with a U in our tests, it told rightly whether a magnet has a net moment or is an antiferromagnet in 158 of 184, missed measured ordered moments by 0.3 μB on average, and gave an order to 10 of 11 that really have none. Its competing phases and elements may have used any of our builds. Put on one zero, their energies agreed within 0.13 meV per atom in nine of ten, but about one magnetic run in fifty ended in another state."}, "notes": ["The moments are spins alone, and a site's is that within a sphere whose radius is about 0.4 of its atom's shortest bond.", "A label such as Fe2 counts that element's sites, in the structure's order.", "The values with spin–orbit coupling rest on a further run, with no atom moved and the spins started along c. All the others leave it out.", "In our tests on five chlorides and bromides, the gap in r²SCAN with a U was up to 1.5 eV too narrow.", "With spin–orbit coupling a gap in r²SCAN+U+rVV10 is usually too narrow, so it needn't be nearer the real one than the gap without.", "With a U, an order of the d orbitals can distort a crystal far more than it really does."], "caution": "Some of these results are doubtful; see the notes after them.", "values": {"magnetic_order": "antiferromagnetic", "kind_of_order_is_decided_in_this_method": true, "net_moment_μB_per_formula_unit": 0.0, "site_moments_μB": {"Fe2": [3.82, -3.82], "Fe1": [3.56, -3.56], "I2": [0.11, -0.11], "I3": [0.12, -0.12], "I1": [0.05, -0.05], "I5": [0.11, -0.11], "I4": [0.03, -0.03]}, "with_spin_orbit": {"sizes_of_spin_moments_μB": {"Fe": {"from": 3.55, "to": 3.8}}}, "without_it_on_the_same_k_points": {"sizes_of_spin_moments_μB": {"Fe": {"from": 3.56, "to": 3.82}}}, "list_of_orders": [{"order": "the ground state's order (spins opposed in none of the bridged Fe1–Fe2 pairs at 5.90 Å, all of the other Fe1–Fe2 pairs at 5.92 Å and none of the Fe1–Fe2 pairs at 6.63 Å)", "energy_meV_per_magnetic_atom": -5.6}, {"order": "spins opposed in none of the bridged Fe1–Fe2 pairs at 5.90 Å, all of the other Fe1–Fe2 pairs at 5.92 Å and all of the Fe1–Fe2 pairs at 6.63 Å", "energy_meV_per_magnetic_atom": -4.6}, {"order": "spins opposed in none of the bridged Fe1–Fe2 pairs at 5.90 Å, none of the other Fe1–Fe2 pairs at 5.92 Å and all of the Fe1–Fe2 pairs at 6.63 Å", "energy_meV_per_magnetic_atom": -3.0}, {"order": "parallel spins", "energy_meV_per_magnetic_atom": 0}, {"order": "spins opposed in all of the bridged Fe1–Fe2 pairs at 5.90 Å, none of the other Fe1–Fe2 pairs at 5.92 Å and none of the Fe1–Fe2 pairs at 6.63 Å", "energy_meV_per_magnetic_atom": 5.1}]}, "structure": {"cell": {"a": 12.296, "b": 12.911, "c": 7.056, "beta": 116.75}, "sites": [["Rb", "4b", 0, 0.2187, 0], ["Fe", "2a", 0.2025, 0, 0.8171], ["Fe", "2a", 0.7274, 0, 0.0491], ["I", "2a", 0.2273, 0, 0.1992], ["I", "2a", 0.492, 0, 0.8684], ["I", "2a", 0.7919, 0, 0.7511], ["I", "4b", 0.1705, 0.183, 0.6528], ["I", "4b", 0.3055, 0.3361, 0.2728]], "relaxed_in": "r²SCAN+U+rVV10 (U = 2.5 eV on Fe)", "starting_structure": "a calculated one from the Alexandria database"}, "ground_state": {"method": "r²SCAN+U+rVV10", "program": "dft", "energy_above_hull_meV_per_atom": 76}, "notes_on_the_results": {"notes": ["By their coarse meshes of k-points, the list's energies can be several meV off.", "The crystal's relaxation moved far from the starting structure.", "The crystal's relaxation began in space group C2/m with 11 atoms in the primitive cell, and didn't keep that symmetry.", "Spins are opposed in half of the Fe1–Fe2 pairs at 5.91 Å and in none at 6.63 Å. The spins form (001) layers 1.5 to 4.8 Å apart, two up and two down. The pairs that I bridges at over 140° are Fe–I–Fe at 5.90 Å (159°), all parallel.", "This is the lowest state found from 31 collinear starts. The list's distances and energies, per Fe, are from rougher runs with fewer k-points, on one structure close to the final one. With the two compared states relaxed and with the full k-points, this state lies 4.8 meV per Fe below parallel spins. The list leaves out further states.", "Parallel spins end 190 meV per Fe lower from a later start than from their first one, which may come from another structure, other moments or another filling of the orbitals.", "The electrons with a U may settle in several states, and this is the lowest that a search found in this cell. The orbitals with a U have less symmetry than the starting structure, and the atoms were free to follow.", "The ground state's band edges weren't searched for again with spin–orbit coupling, so its gap with that may be too wide."]}}